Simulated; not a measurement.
{"formula": "LiNbO2", "space_group": "P6_3/mmc", "property": "point defect", "of": {"defect": "N on O's site"}, "method": {"name": "r²SCAN supercell at one k-point, searched from several starting structures in PBEsol, corrected for its size, and set against HSE06's band edges", "program": "VASP 6.6.1, with our DFT code for the band edges and the permittivity, and pydefect 0.10.1 for the correction", "known_error": "Twenty-four acceptors' levels were 0.26 eV from measured ones on average, and mostly too deep; formation energies were 0.5 eV off for Schottky and Frenkel pairs, nearly all in halides, and a like calculation of neutral oxygen vacancies was 0.8 eV off."}, "notes": ["Charges from +1 to −1 were calculated, in a supercell of 96 atoms whose images lie 10.1 Å apart. There, at one mean-value k-point, away from Γ, VASP relaxed six defect structures with PBEsol, and then, with r²SCAN, the best at each charge that the defect held. A relaxation stops, often at its first step in the second functional, once it is predicted to gain under 4 meV more in the first or 8 meV in the second, and that gain is counted. One that runs out of steps may have up to 50 meV left. The size correction (after Kumagai and Oba) uses a static permittivity of 8.8 to 17.8 by axis.", "Only the nearest neighbours are listed, so longer bonds may be left out. In such a compound of Nb, HSE06's gap may be too wide as well as too narrow, and the levels' depths err with it. The edges' error also passes into the formation energies of charged states, and of those with a shallow or localised carrier.", "The remaining notes are on the crystal's structure and ground state.", "The gap in r²SCAN is typically 20 to 30% too narrow, by our tests."], "caution": "Some of these results are doubtful; see the notes after them.", "values": {"host_band_gap_eV": 2.4, "stable_charges": [0, -1], "further_charges_may_be_stable": true, "transition_levels": [{"charges": "0/-1", "above_valence_band_eV": null, "below_conduction_band_eV": null}], "formation_energy_with_fermi_level_at_valence_band_top_eV": {"0": null, "-1": 1.14}, "formation_energy_with_fermi_level_in_mid_gap_eV": -0.06, "growth_for_these_energies": {"favours_the_defect": "most", "chemical_potentials_from_elements_at_0_K_eV": {"N": -1.03, "O": -3.5}, "in_equilibrium_with": ["solid Li₃NbO₄ from the Materials Project", "solid NbN from the Materials Project"]}}, "structure": {"cell": {"a": 2.903, "c": 10.436}, "sites": [["Li", "2a", 0, 0, 0], ["Nb", "2c", "1/3", "2/3", 0.25], ["O", "4f", "1/3", "2/3", 0.6232]], "relaxed_in": "r²SCAN", "starting_structure": "a measured one from the Crystallography Open Database"}, "ground_state": {"method": "r²SCAN", "program": "our DFT code", "energy_above_hull_meV_per_atom": 0, "magnetic_order": "none"}, "notes_on_the_results": {"notes": ["Aligned by the mean electrostatic potential, HSE06's valence-band top lies 0.32 eV below r²SCAN's, and its conduction-band bottom 0.29 eV above r²SCAN's, whose gap is 1.79 eV with the supercell's settings. Unless it is said below, a deep level stays put while those edges move, so its depth changes by that edge's shift.", "The level (0/−1) isn't settled: at a charge of 0, the search for a trapped hole found only one that is spread over many atoms, whose depth this method can't give. It isn't known whether the defect can turn positive.", "At a charge of −1, it has 3 Li at 2.06 Å and 3 Nb at 2.10 Å, where O had 3 Li at 2.11 Å and 3 Nb at 2.14 Å.", "These further numbers aren't settled. A state at a charge of 0 isn't counted, since a carrier might trap itself more deeply. If it is counted, then by r²SCAN's own states, at 0 and −1, (0/−1) lies 0.19 eV inside the valence band. A carrier in a wide orbital is counted from its band edge there, and moves with it from r²SCAN to HSE06. The energy of so spread a hole depends on the cell. At its one k-point, the perfect crystal's highest filled level lies 0.47 eV below the valence-band top.", "These numbers aren't settled, and are only for information. With the Fermi level at the valence-band top, the formation energy came out at 1.09 eV or less at a charge of 0. A bound isn't a run's energy, but that of the next charge with a weakly bound carrier added.", "N₂ and O₂ are taken as no richer than at 1000 K and 1 bar, and all else is at 0 K. With the Fermi level less than 1.26 eV below the conduction-band bottom its energy is below zero, so it would form until it had pushed the Fermi level back."]}, "run_times": {"this_property": ["Our DFT code, r²SCAN single point (8 atoms, 192 k-points): 3 s on 4 vCPUs (Intel Xeon).", "Our DFT code, HSE06 single point with band energies (8 atoms, 192 k-points, bands at 2 k-points): 14 s on 16 vCPUs (AMD EPYC).", "Our DFT code, r²SCAN single point with band energies (8 atoms, 300 k-points, bands at 4 k-points): 3 s on 4 vCPUs (Intel Xeon).", "Our DFT code, r²SCAN DFPT Γ-point phonons, permittivity and Born charges with their ground state (8 atoms, 243 k-points, 400-point k-mesh for the field's response in a reduced basis): 27 s on 16 vCPUs (AMD EPYC).", "pydefect, finite-size charge corrections, 14 runs: 2 to 3 s each on 4 vCPUs (Intel Xeon), summing to 31 s.", "Its runs, timed or not, include those on the perfect crystal, and any on an element, but not those behind its hull of competing phases."]}}